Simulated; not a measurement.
{"formula": "BaPb4Cl10", "space_group": "R-3m", "property": "spin–orbit splittings at the band edges", "method": {"name": "r²SCAN with spin–orbit coupling", "program": "dft", "known_error": "In our tests on 11 semiconductors with no atom heavier than tellurium, r²SCAN's split-off energies were typically 5% under the measured ones (in Carrier and Wei, arXiv:cond-mat/0403409), while its gaps are usually too narrow, and its spin splittings have had only one test against measurement (Sakano et al., arXiv:1205.3005)."}, "notes": ["The bands, and so the gap, were made self-consistent with spin–orbit coupling, with no atom moved.", "The crystal has an inversion, which with time reversal keeps every level twofold, so no band's spins are split.", "The ground state's gap with the coupling is from another run, whose band edges were sought in another way.", "Coordinates of k are in the reciprocal axes of the conventional cell.", "The remaining notes are on the crystal's structure and ground state.", "Without spin–orbit coupling, the gap in r²SCAN+rVV10 of a halide of Tl or Pb is typically about 10% too narrow.", "With spin–orbit coupling a gap in r²SCAN+rVV10 is usually too narrow, so it needn't be nearer the real one than the gap without."], "structure": {"cell": {"a": 4.979, "c": 60.575}, "sites": [["Ba", "3a", 0, 0, 0], ["Pb", "6c", 0, 0, 0.1993], ["Pb", "6c", 0, 0, 0.4022], ["Cl", "6c", 0, 0, 0.0528], ["Cl", "6c", 0, 0, 0.1499], ["Cl", "6c", 0, 0, 0.2485], ["Cl", "6c", 0, 0, 0.3523], ["Cl", "6c", 0, 0, 0.4513]], "relaxed_in": "r²SCAN+rVV10", "starting_structure": "a calculated one, made by putting other elements into a structure from the Materials Project or the Crystallography Open Database and relaxing it with the learned potential PET-OMat"}, "values": {"r²SCAN_gap_without_the_coupling_eV": 4.04, "r²SCAN_gap_with_the_coupling_eV": 3.11, "valence_top_at": "zone-boundary point k = (0, 0.5, 1)", "conduction_bottom_at": "zone-boundary point k = (0, 0, 1.5)", "valence_spin_splitting_meV": 0, "valence_spin_splitting_coefficient_α_eV_Å": 0, "conduction_spin_splitting_meV": 0, "conduction_spin_splitting_coefficient_α_eV_Å": 0}, "ground_state": {"method": "r²SCAN+rVV10", "program": "dft", "energy_above_hull_meV_per_atom": 34, "magnetic_order": "none"}, "notes_on_the_results": {"notes": ["Without the coupling, neither edge is a threefold level that lies clear of the other bands, so no split-off energy is given."]}, "run_times": {"this_property": ["r²SCAN single point, 2 runs (15 atoms): 8 s (25 k-points) and 23 s (121 k-points) on 4 vCPUs (Intel Xeon).", "r²SCAN single point with band energies, 2 runs (15 atoms, 25 k-points): 10 s (bands at 53 k-points) and 11 s (bands at 41 k-points) on 16 vCPUs (Intel Xeon).", "r²SCAN+SOC single point with band energies (15 atoms, 25 k-points, with a search for the band edges over many further k-points): 13 s on 16 vCPUs (AMD EPYC).", "Together these used 11 vCPU-minutes."]}}